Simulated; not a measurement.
{"formula": "C15H10BrNO2", "space_group": "Cc", "property": "refractive index and optical absorption", "method": {"name": "r²SCAN+rVV10 by independent particles, moved to HSE06's gap, without excitons, local fields, phonons or spin–orbit coupling", "program": "dft", "known_error": "In our tests on three crystals of molecules or rare-gas atoms the refractive index was 6 to 9% too high, partly because their relaxed cells are denser than the measured ones."}, "notes": ["Local fields, which are strong in a molecule or a molecular ion, would lower the index most along its bonds, and can halve the birefringence, though they hardly changed a carbonate's.", "The onsets rest on HSE06's gap, which is too narrow in such crystals, and leave out excitons, which lower a real edge and so take back much of that error, or reverse it. In our two tests, that gap lay 0.3 and 0.4 eV above the measured edge of absorption.", "The remaining notes are on the crystal's structure and ground state.", "In a crystal of molecules, the gap in r²SCAN+rVV10 was typically 35 to 45% narrower than by G₀W₀ in our tests."], "structure": {"cell": {"a": 24.704, "b": 6.565, "c": 7.62, "beta": 89.57}, "sites": [["C", "4a", 0, 0.088, 0], ["C", "4a", 0.0107, 0.3919, 0.8227], ["C", "4a", 0.0325, 0.2408, 0.9289], ["C", "4a", 0.1101, 0.2205, 0.1295], ["C", "4a", 0.132, 0.2628, 0.8455], ["C", "4a", 0.1785, 0.2529, 0.9371], ["C", "4a", 0.2352, 0.2543, 0.8901], ["C", "4a", 0.2534, 0.3625, 0.7424], ["C", "4a", 0.2727, 0.147, 0.9921], ["C", "4a", 0.3078, 0.3606, 0.6959], ["C", "4a", 0.3271, 0.1464, 0.9444], ["C", "4a", 0.3448, 0.2526, 0.7965], ["C", "4a", 0.423, 0.2676, 0.3506], ["C", "4a", 0.4452, 0.4139, 0.4614], ["C", "4a", 0.456, 0.1153, 0.2814], ["H", "4a", 0.0175, 0.0285, 0.5826], ["H", "4a", 0.0358, 0.5151, 0.7747], ["H", "4a", 0.225, 0.4502, 0.6661], ["H", "4a", 0.2591, 0.0635, 0.1069], ["H", "4a", 0.3211, 0.4458, 0.5815], ["H", "4a", 0.3557, 0.0615, 0.023], ["H", "4a", 0.3873, 0.254, 0.7608], ["H", "4a", 0.3803, 0.2727, 0.3187], ["H", "4a", 0.4199, 0.467, 0.0166], ["H", "4a", 0.4397, 0.0003, 0.1945], ["O", "4a", 0.0864, 0.2032, 0.2686], ["O", "4a", 0.165, 0.227, 0.1133], ["N", "4a", 0.0889, 0.2417, 0.9645], ["Br", "4a", 0.1218, 0.2652, 0.6046]], "relaxed_in": "r²SCAN+rVV10", "starting_structure": "a measured one from the Crystallography Open Database"}, "values": {"refractive_index_at_long_wavelengths": 1.83, "electronic_permittivity": 3.35, "refractive_index_at_589_nm": 1.9, "refractive_index_at_589_nm_by_polarisation": {"along b": 1.67, "nearly perpendicular to the ab plane": 1.85, "at 4° from a": 2.15}, "birefringence_at_long_wavelengths": 0.378, "birefringence_at_589_nm": 0.471, "abbe_number": 15, "onset_of_direct_absorption_at_1_per_μm_eV": 3.84, "onset_above_band_gap_eV": 0.03, "onset_of_direct_absorption_at_10_per_μm_eV": 3.89, "direct_absorption_at_589_nm_per_μm": 0, "efficiency_of_an_ideal_solar_cell_0.5_μm_thick_by_direct_absorption_percent": 0.2}, "ground_state": {"method": "r²SCAN+rVV10", "program": "dft", "energy_above_hull_meV_per_atom": 282, "magnetic_order": "none"}, "notes_on_the_results": {"notes": ["Every transition is moved up by 0.73 eV, which makes the least direct gap 3.83 eV, as in HSE06. That is also its band gap, to within 0.02 eV.", "The transition across r²SCAN+rVV10's least direct gap, at Γ, is forbidden or nearly so: its Kane energy 2|p|²/m is under 0.01 eV. The first transition at that point whose mean Kane energy is 1 eV or more lies 0.13 eV higher. But absorption is strong just above that gap, so the transition across the least direct gap doesn't describe the edge.", "Some polarisation reaches 1 per μm at 3.83 eV, and at 4.42 eV all of them do, a spread of 0.59 eV. The first polarisation lies at 3° from a and the last along b, 90° apart.", "Up to 11 eV, the mean ε₂, smoothed by 0.1 eV, has 5 peaks, of which the lowest in energy and the most prominent are 6.7 at 4.0 eV, 6.9 at 6.1 eV, 1.5 at 7.5 eV and 2.8 at 10.6 eV.", "The remaining notes are on the crystal's structure and ground state.", "Its volume ends 7% smaller than in the measured structure from which it began. The calculation leaves out thermal and zero-point expansion."]}, "run_times": {"this_property": ["HSE06 single point with band energies (58 atoms, 15 k-points, bands at 5 k-points): 96 s on 16 vCPUs (Intel Xeon).", "r²SCAN+rVV10 single point with independent-particle optics (58 atoms, 36 k-points, 240 bands, k·p interpolation between the k-points): 73 s on 16 vCPUs (Intel Xeon).", "r²SCAN+rVV10 single point with independent-particle optics (58 atoms, 36 k-points, 1 k-point for the optics, 83 empty bands): 56 s on 16 vCPUs (Intel Xeon).", "Together these used 60 vCPU-minutes."]}}